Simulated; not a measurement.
{"conductor": "RuAl (CsCl type)", "boundary": "Σ5 (210)[001] symmetric tilt boundary", "disorientation_deg": 36.9, "guest": "Ti in place of Ru", "series": ["The resistance that guests add to the Σ5 (210)[001] symmetric tilt boundary of RuAl (CsCl type)", "The resistance that Ti adds to conductors' grain boundaries"], "method": "Landauer transmission at zero bias between two semi-infinite perfect crystals, from plane-wave PAW DFT in our DFT code, in r²SCAN, PBEsol and LAK (the meta-GGA of Lebeda, Aschebrock and Kümmel), all on one structure. The junction's potential comes from a slab of 158 atoms, with about 15 Å or more of each crystal, k-points that span 38 Å or more, a Gaussian smearing of 0.1 eV and no search for lower electronic states. Each crystal's potential comes from a bulk run of its own. The plane waves fade out smoothly around 450 eV in r²SCAN, 360 eV in PBEsol and 570 eV in LAK. The conductance per area, G, is averaged over the electrons' energies at 300 K, with the atoms at rest, and is summed over 592 inequivalent k-points in r²SCAN, which the program refined. With G₁ and G₂ the perfect crystals' ballistic conductances, the specific resistance is 1/G − (1/G₁ + 1/G₂)/2, a formula that takes the arriving electrons' directions to be randomised. 1 fΩ m² is 10⁻¹⁵ Ω m². Those sizes and methods are of the cell with 2.51 guests per nm². The clean boundary has the same cutoffs, in its own repeat.", "structure_found_by": "The clean boundary is flat, ordered and at 0 K. 1,671 trials on interatomic potentials, ranked by the learned potential PET-MAD, proposed its forms, at the crystal's own composition. r²SCAN relaxed the best in a periodic bicrystal, whose boundaries are about 12 Å apart, and this is the lowest that ended soundly, or the simplest that ties with it. It was then set between two perfect crystals at r²SCAN's lattice, which were held at the offset of that bicrystal's grains, and r²SCAN relaxed the 24 Å between them again, in a slab with about 7 Å or more of each. At 0.84 guests per nm², a learned potential proposed the guest's sites, r²SCAN relaxed 4 of them, and the lowest sound one was taken. Each denser cell starts from that site in a smaller repeat, with no new search, so it needn't be the lowest form at its coverage, and whether it would form wasn't calculated. Every cell was relaxed as a bicrystal with guests at one of its two boundaries, whose grains could part and slide, and then between perfect crystals as the clean one was. The guests are an ordered array, and not a random one. The dilute guest had no moment over 0.1 μB, so no cell has spin.", "tests": "On 15 ordered grain boundaries in 11 conductors, 25 Å of each crystal in the slab changed the resistance by at most 0.5%. Relaxing a region about 10 Å thicker around each of those boundaries changed its resistance by at most 2%. As a second code, SIESTA with TBtrans repeated 200 of our smaller ordered boundaries in PBEsol, on the same structures and by the same formula. Of those, 95 had a guest, and 183 were drawn at random. It gave no result on 2 more. Our DFT code's whole resistance differed from SIESTA's by a median 1.3%, and by at most 20%. In seven null tests, in which the guest was the host's own atom in a shaken supercell, the resistance came within 1.5% of the clean boundary's, and our margin for a real change is twice that. Without the refined run, what the guests add in the main method moved by a median 0.2% of the clean boundary's resistance, and by at most 3%, in 51 cells of 19 cases. A null test at copper's coherent twin was then 3.6% off, so without that run the margin is 7% at a boundary that reflects under a tenth.", "lab_check": "We found no usable measurement of what a known amount of an impurity adds to a boundary's resistance. On elemental metals' clean boundaries this method missed its lab check, as in earlier studies, since real polycrystals resisted up to several times as much.", "the_dilute_site": {"about": "In r²SCAN, PBEsol and RPBE, on r²SCAN's structures, scaled to each method's lattice, at a fixed length and at 0 K. A negative energy favours the boundary over the guest's lowest such site in the bulk. In 20 tests, twice the area moved such an energy by about 0.04 eV on average (3 to 6% of the mean size), and by 0.2 eV at most. The lab check above isn't of these energies.", "sort": "in place of Ru", "distance_from_the_boundary's_plane_A": 0.88, "segregation_energy_eV": {"r²SCAN": -1.92, "PBEsol": -1.91, "RPBE": -1.78}}, "by_coverage": [{"guests_per_nm2": 0.84, "guests'_spacing_along_their_rows_and_between_those_A": [8.9, 13.3], "doubts": ["Some of these results are doubtful; see the notes after them."], "results": {"r²SCAN": {"specific_resistance_fOhm_m2": 2.15, "conductance_per_fOhm_m2": 0.3446, "perfect_crystal's_ballistic_conductance_per_fOhm_m2": 1.34, "percent_of_channels_reflected": 74.2, "program's_estimate_of_the_k_sum's_error_in_the_conductance_percent": 0.8}, "PBEsol": {"specific_resistance_fOhm_m2": 2.02, "conductance_per_fOhm_m2": 0.3614, "perfect_crystal's_ballistic_conductance_per_fOhm_m2": 1.34, "percent_of_channels_reflected": 73.0, "program's_estimate_of_the_k_sum's_error_in_the_conductance_percent": 0.9}, "LAK": {"specific_resistance_fOhm_m2": 2.32, "conductance_per_fOhm_m2": 0.3249, "perfect_crystal's_ballistic_conductance_per_fOhm_m2": 1.33, "percent_of_channels_reflected": 75.5, "program's_estimate_of_the_k_sum's_error_in_the_conductance_percent": 0.9}}, "clean_boundary's_specific_resistance_fOhm_m2": {"r²SCAN": 1.81, "PBEsol": 1.7, "LAK": 1.95}, "added_resistance_fOhm_m2": {"r²SCAN": 0.35, "PBEsol": 0.32, "LAK": 0.38}, "added_as_percent_of_the_clean": {"r²SCAN": 19, "PBEsol": 19, "LAK": 19}, "agreement": "All 3 methods with a value have it raise the resistance, by 19%.", "in_r²SCAN": {"guest's_neighbours_within_1.25_times_its_shortest_bonds_A": {"Ru": [2.47, 2.47, 2.59, 2.59, 2.78, 2.78], "Al": [2.6, 2.89, 2.91, 2.96]}, "widening_over_the_clean_boundary_A": -0.01, "grains'_slide_from_the_start_A": 0.02, "largest_change_in_a_distance_under_3.5_A_from_the_start_A": 0.05, "guest's_Bader_charge_e": "left out, as the program doubted its basins"}, "notes_on_the_results": {"doubts": ["In r²SCAN and PBEsol and LAK this cell or the clean one lacks the second, refined self-consistent run, so their difference is less sure.", "In the transmission's longer slab r²SCAN leaves a force of 0.16 eV/Å on a relaxed atom."]}}, {"guests_per_nm2": 2.51, "guests'_spacing_along_their_rows_and_between_those_A": [3.0, 13.4], "doubts": ["Some of these results are doubtful; see the notes after them."], "results": {"r²SCAN": {"specific_resistance_fOhm_m2": 2.7, "conductance_per_fOhm_m2": 0.2897, "perfect_crystal's_ballistic_conductance_per_fOhm_m2": 1.34, "percent_of_channels_reflected": 78.3, "program's_estimate_of_the_k_sum's_error_in_the_conductance_percent": 0.8}, "PBEsol": {"specific_resistance_fOhm_m2": 2.55, "conductance_per_fOhm_m2": 0.3031, "perfect_crystal's_ballistic_conductance_per_fOhm_m2": 1.34, "percent_of_channels_reflected": 77.4, "program's_estimate_of_the_k_sum's_error_in_the_conductance_percent": 0.9}, "LAK": {"specific_resistance_fOhm_m2": 2.92, "conductance_per_fOhm_m2": 0.2724, "perfect_crystal's_ballistic_conductance_per_fOhm_m2": 1.33, "percent_of_channels_reflected": 79.5, "program's_estimate_of_the_k_sum's_error_in_the_conductance_percent": 0.9}}, "clean_boundary's_specific_resistance_fOhm_m2": {"r²SCAN": 1.81, "PBEsol": 1.7, "LAK": 1.95}, "added_resistance_fOhm_m2": {"r²SCAN": 0.9, "PBEsol": 0.85, "LAK": 0.97}, "added_as_percent_of_the_clean": {"r²SCAN": 50, "PBEsol": 50, "LAK": 50}, "agreement": "All 3 methods with a value have it raise the resistance, by 50%.", "in_r²SCAN": {"guest's_neighbours_within_1.25_times_its_shortest_bonds_A": {"Ru": [2.55, 2.55, 2.57, 2.57, 2.64, 2.64, 3.01, 3.01], "Al": [2.77, 2.9, 2.95, 3.02], "Ti": [2.98, 2.98]}, "widening_over_the_clean_boundary_A": 0.01, "grains'_slide_from_the_start_A": 0.88, "largest_change_in_a_distance_under_3.5_A_from_the_start_A": 0.85, "guest's_Bader_charge_e": "left out, as the program doubted its basins"}, "notes_on_the_results": {"doubts": ["From its start at the searched site the grains slid by 0.9 Å, and neighbours' distances changed by up to 0.8 Å. So the boundary has changed its form, and the added resistance includes that.", "In r²SCAN and PBEsol and LAK this cell or the clean one lacks the second, refined self-consistent run, so their difference is less sure.", "In the transmission's longer slab r²SCAN leaves a force of 0.16 eV/Å on a relaxed atom."]}}], "the_boundary": {"about": "In r²SCAN, for the clean boundary in the periodic bicrystal. A bond joins unlike atoms within 3.23 Å. An atom is disturbed if its neighbours lie, as a root mean square, over a tenth of the shortest bond from their places in either grain.", "lattice_constants_A": [2.983, 2.983, 2.983], "energy_J_m2": 1.198, "excess_volume_A3_per_A2": 0.22, "repeat's_area_A2": 39.8, "the_boundary's_plane_is": "no mirror or glide plane", "disturbed_atoms_per_nm2": 40.2, "net_bonds_missing_per_nm2": 15.1, "shortest_distances_A": {"bicrystal": {"Al–Al": 2.62, "Al–Ru": 2.42, "Ru–Ru": 2.56}, "bulk": {"Al–Al": 2.98, "Al–Ru": 2.58, "Ru–Ru": 2.98}}}, "structure_at_2.51_guests_per_nm2": {"guest's_place_among_the_atoms_between_counted_from_0": 32, "repeat_in_the_plane_A": [[2.983, 0.0, 0.0], [0.0, 13.3405, 0.0]], "lower_crystal": {"fills_the_heights_below_A": -0.241, "vectors_A": [[2.983, 0.0, 0.0], [0.0, 6.6703, 0.0], [0.0, -2.6681, 1.3341]], "atoms_A": [["Ru", 0.001, 13.203, 6.096], ["Al", 1.493, 12.536, 8.097]]}, "atoms_between_A": [["Al", 1.493, 1.863, 0.09], ["Al", 1.493, 8.532, 0.092], ["Ru", 0.001, 10.531, 0.756], ["Ru", 0.001, 3.86, 0.757], ["Al", 1.493, 12.533, 1.424], ["Al", 1.493, 5.864, 1.423], ["Ru", 0.001, 7.863, 2.096], ["Ru", 0.001, 1.194, 2.092], ["Al", 1.493, 9.868, 2.757], ["Al", 1.493, 3.197, 2.761], ["Ru", 0.001, 5.197, 3.424], ["Ru", 0.001, 11.87, 3.429], ["Al", 1.493, 7.2, 4.101], ["Al", 1.493, 0.535, 4.093], ["Ru", 0.001, 2.537, 4.765], ["Ru", 0.001, 9.21, 4.757], ["Al", 1.493, 4.54, 5.432], ["Al", 1.493, 11.203, 5.445], ["Ru", 0.001, 13.214, 6.086], ["Ru", 0.001, 6.545, 6.103], ["Al", 1.493, 8.548, 6.752], ["Al", 1.493, 1.866, 6.779], ["Ru", 0.001, 10.531, 7.447], ["Ru", 0.001, 3.874, 7.434], ["Al", 1.493, 12.539, 8.073], ["Al", 1.493, 5.866, 8.08], ["Ru", 0.001, 1.171, 8.779], ["Ru", 0.001, 7.853, 8.789], ["Al", 1.493, 3.137, 9.403], ["Al", 1.493, 9.844, 9.439], ["Ru", 0.001, 11.862, 10.089], ["Ru", 0.001, 5.16, 10.1], ["Ti", 1.493, 7.128, 10.75], ["Al", 1.493, 0.456, 10.785], ["Ru", 0.001, 2.461, 11.453], ["Ru", 0.001, 9.171, 11.502], ["Al", 1.493, 11.233, 11.925], ["Al", 1.493, 4.491, 11.951], ["Al", 1.493, 1.653, 13.211], ["Ru", 0.001, 12.94, 13.251], ["Al", 1.493, 8.323, 13.25], ["Ru", 0.001, 6.271, 13.226], ["Al", 1.493, 11.132, 14.506], ["Al", 1.493, 4.482, 14.527], ["Ru", 0.001, 9.093, 15.008], ["Ru", 0.001, 2.43, 14.978], ["Al", 1.493, 0.398, 15.603], ["Al", 1.493, 7.072, 15.641], ["Ru", 0.001, 11.815, 16.336], ["Ru", 0.001, 5.145, 16.354], ["Al", 1.493, 9.804, 17.029], ["Al", 1.493, 3.127, 17.016], ["Ru", 0.001, 7.805, 17.648], ["Ru", 0.001, 1.135, 17.626], ["Al", 1.493, 5.825, 18.355], ["Al", 1.493, 12.498, 18.338], ["Ru", 0.001, 10.495, 19.005], ["Ru", 0.001, 3.816, 19.003], ["Al", 1.493, 8.479, 19.65], ["Al", 1.493, 1.803, 19.639], ["Ru", 0.001, 13.153, 20.334], ["Ru", 0.001, 6.483, 20.343], ["Al", 1.493, 11.147, 21.007], ["Al", 1.493, 4.474, 21.004], ["Ru", 0.001, 2.467, 21.659], ["Ru", 0.001, 9.139, 21.663], ["Al", 1.493, 0.465, 22.333], ["Al", 1.493, 7.136, 22.338], ["Ru", 0.001, 5.128, 23.013], ["Ru", 0.001, 11.8, 23.013]], "upper_crystal": {"fills_the_heights_above_A": 23.332, "vectors_A": [[-2.983, 0.0, 0.0], [0.0, -6.6703, 0.0], [0.0, 2.6681, 1.3341]], "atoms_A": [["Ru", 2.984, 2.467, 14.994], ["Al", 1.493, 3.134, 16.995]]}}, "run_times": ["r²SCAN relaxation between two leads, in our DFT code (110 atoms): 31 s on one H200.", "r²SCAN relaxation of a bicrystal and its third vector, in our DFT code, 2 runs (204 atoms): 55 to 131 s each on 32 vCPUs (AMD EPYC).", "r²SCAN relaxation between two leads, in our DFT code, 2 runs (110 to 330 atoms): 180 to 674 s each on 32 vCPUs (AMD EPYC, Intel Xeon).", "r²SCAN transmission in our DFT code (474 atoms): 756 s on one H100.", "PBEsol transmission in our DFT code (474 atoms): 504 s on one H100.", "LAK transmission in our DFT code (474 atoms): 1,738 s on one H100.", "r²SCAN transmission in our DFT code, 2 runs (158 atoms): 1,518 to 1,808 s each on 32 vCPUs (AMD EPYC, Intel Xeon).", "PBEsol transmission in our DFT code, 2 runs (158 atoms): 1,074 to 1,480 s each on 32 vCPUs (AMD EPYC, AMD EPYC 9755).", "LAK transmission in our DFT code, 2 runs (158 atoms): 971 to 3,218 s each on 32 vCPUs (AMD EPYC, Intel Xeon).", "r²SCAN relaxation of a bicrystal and its third vector, in our DFT code, 2 runs (68 atoms): 99 to 162 s each on 16 vCPUs (AMD EPYC 9755, Intel Xeon Platinum 8488C)."]}